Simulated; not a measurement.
{"material": "amorphous SiO₂/largely crystalline HfO₂ with an oxide layer of 75% Tm and 25% In", "family": "dipole layers between amorphous silica and largely crystalline hafnia", "design": {"dopant": "Tm", "codopant": "In", "share": 25}, "added_cations_1e14_per_cm2": {"In": 1.81, "Tm": 5.44}, "method": "Learned potentials made this structure. NEP89 quenched the two films, and PET-MAD relaxed them, and then, with every mass set to 25 u, melted the middle of the stack at 5000 K, held it at 3200 K for 4.5 ps, cooled it to 1400 K in 9 ps and then to 100 K, and relaxed it. r²SCAN in our DFT code at 500 eV (PAW, Γ point, dipole correction) then relaxed it for up to 12 steps, towards 0.12 eV/Å. Atoms tagged 0 stayed where the potentials put them, and those tagged 2 moved as one body. The undoped stacks' and crystalline oxides' values were calculated beforehand in our DFT code, with the same PAW files. A threshold shift is the vacuum step of a blank, which is the same stack with a layer of HfO₂, less this stack's. The learned potential is poor for open 4f shells, so it melted Lu in place of Tm, and only the DFT relaxation tells the two apart. There Tm is trivalent, with its 4f electrons held in the core, so their levels are left out of the gap.", "check_against_measurements": "This method missed its check: for six elements, differences between mean shifts were 0.32 V off, where 0.25 was allowed and predicting no change gives 0.44. That supports a large change's direction, and not its size. The other quantities are unchecked. No measured shift was compared for In. No measured shift was compared for Tm.", "limits": "There is no silicon channel, gate metal or fixed charge, and the layer was put at the interface by hand. The potentials have no explicit long-range electrostatics. PET-MAD's energies favour large dipoles more than r²SCAN's do, so it probably exaggerates differences between layers. The slab's free faces can set its gap. The melt's height is fixed by an assumed volume for each oxide, which the added thickness mostly repeats.", "note": "This is one small glass. Its step scatters from glass to glass by 0.6 to 1.2 V, depending on the layer, so only the mean of many is a prediction. A state's shares are as our DFT code divides it among the atoms, and another division would give other shares.", "caution": "Some of these results are doubtful; see the notes after them.", "zero_of_the_shifts": "The blank only adds HfO₂ to HfO₂, which should shift nothing, yet its vacuum step lies 0.26 ± 0.05 V from that of the stack with no layer, for an unknown cause. So the zero of these shifts is unsure by about that much, and those from the blank were mostly more negative than the measured ones. This layer's mean shift is negative from the blank and positive from the stack with no layer, so the calculation doesn't show which way it moves a threshold.", "threshold_shift_of_all_cells_V": {"mean": -0.171, "standard_error": 0.075, "cells": 128, "mean_from_the_stack_with_no_layer": 0.094}, "r2SCAN": {"vacuum_step_hafnia_less_silica_eV": -2.533, "slab_gap_eV": 2.951, "highest_filled_state_shares": {"Si": 0.02, "O": 0.95, "Hf": 0.0, "In": 0.0, "Tm": 0.02}, "lowest_empty_state_shares": {"Si": 0.01, "O": 0.5, "Hf": 0.09, "In": 0.34, "Tm": 0.05}, "threshold_shift_V": 0.927, "largest_force_left_eV_per_angstrom": 0.595, "dopants": {"In": {"effective_coordination_number": 4.33, "oxygen_bond_angstrom": 2.136, "share_of_its_oxygens_on_Si": 0.2, "share_of_its_oxygens_on_Hf": 0.7}, "Tm": {"effective_coordination_number": 4.93, "oxygen_bond_angstrom": 2.193, "share_of_its_oxygens_on_Si": 0.44, "share_of_its_oxygens_on_Hf": 0.56}}, "Si_O_Si_bridges": 41, "oxygens_on_one_Si": 14, "O_O_bonds": 0}, "structure_from_the_learned_potentials": {"cell_angstrom": [10.5, 10.5, 29.0], "elements": "Si Si O O Si O O Si O Si Si Si O O O O Si Si O O O O Si O O O O O Si O Si O O O O O Si O Si O Si O O O O O O O O O Si O Si Si Si Si O Si O O O O O Si Si O O O O O O Si O Hf O Hf O O O O O O O O O Hf O Hf Hf O O O O O O Hf Hf O Hf Hf O O O O O O Hf Hf O Hf Hf Hf O O Hf O Hf O O Hf O Hf O O Hf Hf O Hf O O O O O O Hf O O O O Hf O Hf O O O O In Tm Tm Tm O O O In O O O O O O Tm Tm Tm O", "tags": "01100001000110100010110101011010010101101011100000010111000111101101010122212111112121121221121211112112222111212221222222221211222111221122111111111111111111111111", "positions_angstrom": [[4.136, 7.156, 6.318], [2.323, 0.191, 13.226], [7.607, 3.189, 11.324], [8.192, 3.64, 8.637], [0.783, 10.255, 5.97], [3.46, 0.611, 9.003], [5.888, 6.121, 8.537], [4.492, 7.381, 12.11], [10.328, 5.417, 7.915], [1.398, 2.364, 6.464], [1.23, 7.497, 5.89], [8.463, 6.145, 16.609], [7.664, 7.879, 11.219], [1.045, 3.868, 6.04], [2.666, 2.689, 10.181], [9.166, 0.664, 8.836], [3.33, 0.616, 7.395], [4.938, 7.411, 8.934], [1.481, 8.088, 16.699], [4.761, 0.127, 6.856], [5.154, 6.17, 12.949], [8.913, 7.276, 15.622], [5.347, 4.935, 7.515], [2.855, 0.393, 11.713], [4.253, 4.158, 8.424], [0.692, 0.046, 13.602], [7.31, 9.97, 7.072], [1.409, 6.441, 9.804], [8.879, 6.929, 10.908], [4.71, 5.647, 6.199], [8.604, 3.769, 10.207], [0.608, 2.029, 7.845], [0.932, 1.259, 5.335], [0.973, 0.71, 10.052], [3.703, 7.352, 7.877], [3.437, 5.024, 10.739], [5.804, 9.42, 7.14], [5.189, 2.975, 10.605], [0.21, 5.924, 13.155], [8.168, 1.87, 6.69], [10.402, 1.618, 9.255], [9.794, 10.191, 6.567], [8.663, 4.587, 16.132], [5.663, 2.514, 13.197], [2.832, 7.199, 12.054], [0.265, 6.257, 5.446], [1.03, 7.616, 7.519], [5.348, 8.243, 6.072], [2.071, 10.156, 6.989], [5.714, 8.797, 8.644], [7.937, 3.423, 7.063], [9.978, 2.865, 10.2], [8.584, 0.428, 7.314], [2.533, 1.08, 10.259], [3.926, 3.709, 9.964], [2.224, 6.002, 11.13], [6.418, 3.913, 6.886], [10.377, 4.962, 6.353], [2.784, 7.264, 5.462], [4.715, 7.374, 10.487], [9.781, 7.006, 12.341], [8.805, 5.326, 10.615], [9.961, 4.675, 13.885], [0.256, 6.779, 8.684], [6.246, 2.328, 11.682], [3.991, 7.324, 15.796], [2.973, 2.084, 6.766], [9.6, 7.504, 9.532], [0.846, 8.879, 5.119], [1.206, 5.209, 12.123], [8.918, 4.305, 6.108], [9.726, 3.809, 15.212], [3.516, 0.353, 23.817], [10.136, 7.35, 22.353], [6.002, 2.101, 22.053], [0.652, 7.496, 18.473], [6.0, 5.6, 22.06], [7.282, 7.181, 19.755], [4.274, 8.881, 18.041], [9.939, 3.939, 20.072], [4.663, 5.587, 18.192], [4.698, 0.265, 16.008], [0.751, 9.099, 22.061], [9.894, 7.257, 20.236], [0.749, 5.601, 22.066], [3.297, 8.974, 19.817], [5.064, 8.756, 12.691], [2.223, 2.101, 23.445], [3.322, 9.281, 16.023], [8.765, 3.849, 23.822], [8.726, 2.106, 21.857], [6.912, 9.049, 18.126], [1.87, 0.387, 16.549], [3.478, 2.108, 21.861], [7.252, 0.5, 19.761], [10.136, 3.851, 22.35], [3.461, 2.269, 19.744], [2.169, 7.192, 19.802], [0.727, 3.618, 18.448], [8.48, 2.047, 19.677], [6.001, 9.1, 22.058], [2.914, 9.487, 14.107], [7.18, 1.573, 17.157], [3.477, 9.099, 21.864], [3.514, 3.85, 23.819], [8.723, 5.6, 21.865], [2.222, 5.599, 23.45], [5.772, 7.39, 18.352], [4.265, 0.334, 20.077], [8.294, 9.175, 19.67], [2.222, 9.099, 23.448], [0.358, 0.266, 18.1], [8.765, 0.353, 23.812], [8.763, 7.35, 23.823], [7.471, 9.099, 23.446], [1.506, 5.514, 17.892], [10.139, 0.351, 22.344], [6.324, 3.849, 23.871], [3.473, 5.6, 21.863], [7.473, 2.101, 23.442], [3.513, 7.35, 23.818], [4.889, 0.351, 22.347], [6.326, 0.352, 23.871], [1.073, 3.849, 23.877], [3.375, 5.533, 19.727], [7.471, 5.599, 23.448], [9.683, 9.023, 18.262], [0.8, 1.396, 15.186], [1.076, 0.352, 23.871], [1.073, 7.352, 23.881], [6.323, 7.351, 23.874], [4.625, 2.315, 18.151], [1.718, 1.84, 18.716], [9.808, 0.383, 20.117], [4.885, 3.85, 22.346], [8.725, 9.097, 21.863], [2.16, 3.94, 19.849], [1.57, 9.481, 19.058], [0.751, 2.102, 22.058], [4.886, 7.348, 22.347], [4.641, 3.888, 20.295], [8.555, 5.636, 19.817], [4.675, 7.368, 20.184], [7.48, 3.914, 19.241], [0.623, 3.463, 16.09], [2.536, 1.622, 14.07], [8.009, 0.765, 15.516], [5.198, 5.719, 14.933], [4.475, 2.514, 14.872], [10.055, 8.741, 14.694], [3.451, 4.529, 15.068], [9.394, 6.134, 17.993], [9.77, 2.105, 18.13], [6.021, 3.83, 17.742], [6.879, 6.25, 16.994], [6.571, 0.789, 11.416], [9.364, 2.288, 14.784], [5.9, 3.844, 15.747], [8.163, 9.813, 14.101], [9.978, 0.048, 16.121], [5.642, 0.36, 17.985], [2.207, 6.061, 15.84], [6.913, 9.484, 12.292], [0.86, 6.826, 14.335]]}, "structure_after_r2SCAN": {"cell_angstrom": [10.5, 10.5, 29.0], "elements": "Si Si O O Si O O Si O Si Si Si O O O O Si Si O O O O Si O O O O O Si O Si O O O O O Si O Si O Si O O O O O O O O O Si O Si Si Si Si O Si O O O O O Si Si O O O O O O Si O Hf O Hf O O O O O O O O O Hf O Hf Hf O O O O O O Hf Hf O Hf Hf O O O O O O Hf Hf O Hf Hf Hf O O Hf O Hf O O Hf O Hf O O Hf Hf O Hf O O O O O O Hf O O O O Hf O Hf O O O O In Tm Tm Tm O O O In O O O O O O Tm Tm Tm O", "tags": "01100001000110100010110101011010010101101011100000010111000111101101010122212111112121121221121211112112222111212221222222221211222111221122111111111111111111111111", "positions_angstrom": [[4.136, 7.156, 6.318], [2.007, 0.199, 12.903], [7.601, 3.146, 11.298], [8.192, 3.64, 8.637], [0.783, 10.255, 5.97], [3.46, 0.611, 9.003], [5.888, 6.121, 8.537], [4.386, 7.374, 12.079], [10.328, 5.417, 7.915], [1.398, 2.364, 6.464], [1.23, 7.497, 5.89], [8.062, 6.215, 16.041], [7.454, 7.762, 11.026], [1.045, 3.868, 6.04], [2.648, 2.723, 10.122], [9.166, 0.664, 8.836], [3.33, 0.616, 7.395], [4.938, 7.411, 8.934], [1.352, 8.056, 16.383], [4.761, 0.127, 6.856], [5.158, 6.136, 12.739], [8.456, 7.359, 15.042], [5.347, 4.935, 7.515], [2.887, 0.383, 11.574], [4.253, 4.158, 8.424], [0.352, 0.163, 13.077], [7.31, 9.97, 7.072], [1.37, 6.565, 9.825], [8.759, 6.947, 10.736], [4.71, 5.647, 6.199], [8.606, 3.762, 10.196], [0.608, 2.029, 7.845], [0.932, 1.259, 5.335], [0.954, 0.734, 10.039], [3.703, 7.352, 7.877], [3.354, 5.093, 10.658], [5.804, 9.42, 7.14], [5.08, 3.17, 10.86], [-0.003, 5.978, 12.923], [8.168, 1.87, 6.69], [10.385, 1.634, 9.241], [9.794, 10.191, 6.567], [8.253, 4.661, 15.577], [5.882, 2.114, 13.211], [2.753, 7.149, 12.106], [0.265, 6.257, 5.446], [1.03, 7.616, 7.519], [5.348, 8.243, 6.072], [2.071, 10.156, 6.989], [5.714, 8.797, 8.644], [7.937, 3.423, 7.063], [9.987, 2.88, 10.204], [8.584, 0.428, 7.314], [2.512, 1.119, 10.181], [3.89, 3.761, 9.968], [2.149, 6.022, 11.111], [6.418, 3.913, 6.886], [10.377, 4.962, 6.353], [2.784, 7.264, 5.462], [4.604, 7.496, 10.464], [9.708, 7.191, 12.122], [8.783, 5.325, 10.585], [9.526, 4.772, 13.368], [0.256, 6.779, 8.684], [6.241, 2.279, 11.579], [3.912, 7.387, 15.543], [2.973, 2.084, 6.766], [9.51, 7.507, 9.397], [0.846, 8.879, 5.119], [1.07, 5.215, 12.002], [8.918, 4.305, 6.108], [9.352, 3.906, 14.693], [2.947, 0.39, 23.172], [9.567, 7.388, 21.708], [5.433, 2.139, 21.408], [0.165, 7.557, 17.934], [5.431, 5.638, 21.416], [6.712, 7.159, 19.089], [3.818, 9.063, 17.531], [9.424, 4.011, 19.456], [4.014, 5.621, 17.514], [4.348, 0.296, 15.498], [0.182, 9.137, 21.416], [9.298, 7.356, 19.628], [0.179, 5.639, 21.422], [2.741, 9.011, 19.217], [4.869, 8.756, 12.712], [1.654, 2.139, 22.8], [2.964, 9.296, 15.558], [8.196, 3.887, 23.177], [8.156, 2.144, 21.213], [6.422, 9.033, 17.48], [1.416, 0.354, 16.031], [2.909, 2.146, 21.216], [6.684, 0.41, 19.272], [9.567, 3.888, 21.705], [2.904, 2.264, 19.116], [1.593, 7.258, 19.346], [0.216, 3.641, 17.926], [7.866, 1.974, 18.839], [5.432, 9.138, 21.413], [2.404, 9.379, 13.702], [6.924, 1.469, 16.885], [2.908, 9.136, 21.22], [2.945, 3.888, 23.175], [8.153, 5.637, 21.22], [1.653, 5.637, 22.805], [5.183, 7.458, 17.625], [3.75, 0.38, 19.504], [7.79, 9.118, 19.027], [1.653, 9.137, 22.804], [-0.166, 0.285, 17.487], [8.196, 0.391, 23.167], [8.194, 7.388, 23.178], [6.902, 9.137, 22.801], [1.1, 5.542, 17.491], [9.57, 0.389, 21.7], [5.754, 3.887, 23.226], [2.904, 5.637, 21.218], [6.904, 2.139, 22.797], [2.944, 7.387, 23.173], [4.32, 0.389, 21.702], [5.757, 0.39, 23.226], [0.504, 3.887, 23.232], [2.74, 5.584, 19.104], [6.902, 5.637, 22.803], [9.194, 9.014, 17.59], [0.368, 1.459, 14.693], [0.507, 0.389, 23.226], [0.504, 7.39, 23.236], [5.754, 7.389, 23.229], [4.02, 2.277, 17.462], [1.192, 1.848, 18.158], [9.227, 0.407, 19.417], [4.316, 3.888, 21.701], [8.156, 9.134, 21.218], [1.636, 3.92, 19.348], [0.996, 9.537, 18.559], [0.182, 2.14, 21.413], [4.317, 7.386, 21.702], [4.134, 3.923, 19.59], [8.006, 5.662, 19.183], [4.112, 7.386, 19.508], [6.961, 3.92, 18.727], [0.247, 3.577, 15.562], [2.225, 1.617, 13.755], [7.42, 1.078, 14.836], [5.077, 5.624, 14.698], [4.174, 2.412, 14.62], [9.52, 8.869, 14.043], [3.265, 4.495, 14.723], [8.983, 6.177, 17.418], [9.344, 2.166, 17.467], [5.336, 3.898, 17.46], [6.476, 6.262, 16.46], [6.361, 0.854, 10.933], [8.973, 2.396, 14.254], [5.656, 3.674, 15.48], [7.763, 9.964, 13.54], [9.499, 0.146, 15.509], [5.194, 0.354, 17.544], [2.048, 6.021, 15.552], [6.557, 9.493, 11.804], [0.582, 6.744, 14.197]]}, "notes_on_the_results": {"known_limit": "Where our DFT code holds a lanthanide's 4f shell in the core, it uses pslibrary's PAW files with an added f projector. That projector was set by agreement with VASP, so a repeat in VASP isn't wholly independent. "}, "run_times": ["melt and quench of 2 cells with the learned potential PET-MAD, 64 runs (164 atoms): 2,062 to 6,628 s each on 4 vCPUs (AMD EPYC, Intel Xeon).", "r²SCAN relaxation in our DFT code, 128 runs (164 atoms): 166 to 1,168 s each on 16 vCPUs (AMD EPYC, Intel Xeon).", "HSE06 single point in our DFT code, 4 runs (164 atoms): 522 to 1,091 s each on 16 vCPUs (AMD EPYC, Intel Xeon)."]}